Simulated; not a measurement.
{"formula": "Ba3Au9Sn2", "space_group": "Immm", "property": "Mössbauer parameters", "of": {"nucleus": "197Au"}, "method": {"name": "r²SCAN", "program": "dft", "known_error": "Those of linear gold(I) were 11 to 38% too small, and those of square-planar gold(III) up to 1.9 mm/s off, most of all where the measured one is near zero."}, "notes": ["Spin–orbit coupling is left out, which can move the gradients at and beside Au and Sn. In our tests it moved some heavy elements' by next to nothing, and Bi's in Bi₂Se₃ by over half.", "The line was fitted to shifts from −1.47 to +2.45 mm/s, so one outside that range may be further off."], "caution": "Some of these results are doubtful; see the notes after them.", "values": {"sites": {"Au1": {"isomer_shift_mm_per_s": null, "quadrupole_splitting_mm_per_s": 0.33, "Vzz_1e21_V_per_m2": 2.93, "asymmetry": 0.6, "Vzz_axis": "along c"}, "Au2": {"isomer_shift_mm_per_s": null, "quadrupole_splitting_mm_per_s": 2.13, "Vzz_1e21_V_per_m2": 19.9, "asymmetry": 0.27, "Vzz_axis": "at 70° to its shortest bond (to Au)"}, "Au3": {"isomer_shift_mm_per_s": null, "quadrupole_splitting_mm_per_s": -2.43, "Vzz_1e21_V_per_m2": -21.8, "asymmetry": 0.57, "Vzz_axis": "towards a neighbouring Au"}}}, "structure": {"cell": {"a": 4.812, "b": 9.873, "c": 14.528}, "sites": [["Ba", "2a", 0, 0, 0], ["Ba", "4i", 0, 0, 0.2858], ["Au", "2d", 0.5, 0, 0.5], ["Au", "8l", 0, 0.2871, 0.1361], ["Au", "8l", 0, 0.3596, 0.3462], ["Sn", "4h", 0, 0.1813, 0.5]], "relaxed_in": "r²SCAN", "starting_structure": "a calculated one from the Alexandria database"}, "ground_state": {"method": "r²SCAN", "program": "dft", "energy_above_hull_meV_per_atom": 57, "magnetic_order": "none"}, "notes_on_the_results": {"notes": ["The parameters are for atoms at rest. Velocities are for the γ ray of 77.3 keV. The splitting has the sign of eQVzz, for the ground level's tabulated quadrupole moment Q of +547 mb (Stone, IAEA, INDC(NDS)-0833, 2021). A site's number counts its element's sites in the structure's order.", "At Au1 the isomer shift comes out as +1.79 mm/s.", "At Au1, a coarser mesh of k-points changes the quadrupole splitting by 0.04 mm/s.", "At Au2 the isomer shift comes out as +3.88 mm/s.", "At Au3 the isomer shift comes out as +3.67 mm/s.", "By Löwdin's projections in the DFT code, Au1's d orbitals hold 9.70 electrons, and dxy + dx²−y² − (dxz + dyz)/2 − dz² is −0.05, with z along the axis of Vzz; Au2's d orbitals hold 9.75 electrons, and dxy + dx²−y² − (dxz + dyz)/2 − dz² is 0.00, with z along the axis of Vzz; Au3's d orbitals hold 9.71 electrons, and dxy + dx²−y² − (dxz + dyz)/2 − dz² is +0.01, with z along the axis of Vzz. These counts move charge from anions to cations, so they compare only between sites with like neighbours, and to about 0.03 electron. A positive imbalance makes Vzz more positive, but uneven p orbitals, which aren't counted, often outweigh it.", "The isomer shift is against a source in Pt, from the density at the nucleus by a straight line that is fitted to the measured shifts of 12 sites. It misses those by nearly a fifth of their range, so the shift isn't given as a value."]}, "run_times": {"this_property": ["r²SCAN single point with electric field gradients (14 atoms, 640 k-points): 2.3 min on 4 vCPUs (Intel Xeon).", "r²SCAN single point with electric field gradients on a coarser k-mesh as a check (14 atoms, 288 k-points): 38 s on 4 vCPUs (Intel Xeon).", "r²SCAN single point (14 atoms, 288 k-points): 15 s on 16 vCPUs (AMD EPYC).", "Together these used 16 vCPU-minutes."]}}